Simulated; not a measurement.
{"formula": "SrCoZn", "space_group": "Imma", "property": "relaxed structure and formation energy", "method": {"name": "r²SCAN", "program": "dft", "known_error": "On magnetic metals in our tests, it missed measured formation enthalpies by 0.08 eV per atom and volumes by 2% on average. Its competing phases and elements may have used any of our builds. Put on one zero, their energies agreed within 0.13 meV per atom in nine of ten, but about one magnetic run in fifty ended in another state."}, "notes": ["A learned potential took the relaxation's first steps, and DFT finished it. No distortion of lower symmetry was looked for, except any that an order of spins or orbitals brings, so the crystal may be unstable against one.", "The hull is built from a list of measured and predicted phases of these elements, in the same method. Most of those were relaxed by a learned potential and then loosely by DFT, which in a few left the potential's cell as it was.", "In our tests the cohesive energies of 22 transition metals missed by 0.4 eV per atom on average, and a compound carries its elements' errors in proportion.", "The states at the Fermi level are averaged over about 0.1 eV.", "Our list of phases has no other structure of this formula, so none was compared.", "r²SCAN puts the magnetic metals Cr, Fe and Co too low in energy beside many of their compounds, so one that has been made can seem unstable, most of all where that element is among its competing phases. In our tests, the formation energies of CoSb, Co₂P, Zr₂Co, HfCo₂, FeGe, FeSi and Cr₃Si lay about 0.1 to 0.2 eV per atom above measured ones, but those of Pt's alloys with Cr or Fe (CrPt₃, FePt, FePt₃ and Fe₃Pt) lay about as far below.", "r²SCAN can give a metal moments that are too large, or that the real one lacks, and can choose the wrong order."], "values": {"formation_energy_eV_per_atom": 0.164, "energy_above_hull_meV_per_atom": 298, "cohesive_energy_eV_per_atom": 2.5, "band_gap_eV": 0.0, "states_at_fermi_level_per_eV_per_atom": 0.38, "unenhanced_sommerfeld_coefficient_mJ_per_K2_per_mol_of_atoms": 0.89, "density_g_per_cm3": 5.89, "volume_Å3_per_atom": 19.93, "magnetic_order": "ferromagnetic", "kind_of_order_is_decided_in_this_method": true, "net_moment_μB_per_formula_unit": 1.18, "dimensions_of_bonding": 3, "is_polar": false, "nearest_neighbours_Å": {"Co–Co": 2.64, "Co–Zn": 2.79, "Sr–Zn": 3.15}, "neighbours": {"Sr": "6 Zn (4 at 3.15 and 2 at 3.36 Å), 6 Co (4 at 3.26 and 2 at 3.30 Å) and 4 Sr (2 at 3.35 and 2 at 3.43 Å)", "Co": "2 Co at 2.64 Å, 4 Zn at 2.79 Å and 6 Sr (4 at 3.26 and 2 at 3.30 Å) [icosahedron]", "Zn": "4 Co at 2.79 Å, 2 Zn at 2.80 Å and 6 Sr (4 at 3.15 and 2 at 3.36 Å) [icosahedron]"}, "lowest_mixture_of_other_formulas": [{"formula": "SrZn", "space_group": "Pnma", "share_of_atoms": 0.667, "formation_energy_eV_per_atom": -0.201, "structure_is_from": "the Materials Project"}, {"formula": "Co", "share_of_atoms": 0.333}], "energy_above_that_mixture_meV_per_atom": 298}, "structure": {"cell": {"a": 5.283, "b": 5.59, "c": 8.099}, "sites": [["Sr", "4e", 0, 0.25, 0.6232], ["Co", "4c", 0.25, 0.25, 0.25], ["Zn", "4a", 0, 0, 0]], "relaxed_in": "r²SCAN", "before_relaxation": {"source": "a guess, made by putting other elements into a known structure and scaling its cell", "space_group": "Imma", "cell": {"a": 5.306, "b": 5.461, "c": 7.687}, "sites": [["Sr", "4e", 0, 0.25, 0.6172], ["Co", "4c", 0.25, 0.25, 0.25], ["Zn", "4a", 0, 0, 0]]}}, "notes_on_the_results": {"notes": ["The formation energy is relative to fcc Sr (ferromagnetic in r²SCAN, unlike the real metal; the moments lower that metal by about 8 meV per Sr atom), ferromagnetic fcc Co (lower in r²SCAN than its usual form) and hcp Zn."]}, "run_times": {"relaxation_and_ground_state": ["The learned potential PET-OMat, first guess at the structure, which DFT may not use (6 atoms): 8 s on 4 vCPUs (Intel Xeon).", "r²SCAN single point, 6 runs (6 atoms): from 6 s (384 k-points, light settings) to 29 s (768 k-points, spin-polarised) on 4 vCPUs (AMD EPYC), summing to 1.7 min.", "r²SCAN single point, 11 runs (spin-polarised): from 7 s (12 atoms, 192 k-points, light settings) to 63 s (24 atoms, 256 k-points) on 16 vCPUs (AMD EPYC), summing to 3.9 min.", "r²SCAN relaxation, 4 runs (spin-polarised): from 12 s (6 atoms, 300 k-points, 5 steps) to 48 s (24 atoms, 80 k-points, 5 steps) on 16 vCPUs (AMD EPYC), summing to 1.8 min.", "r²SCAN single point with band energies (6 atoms, 1,024 k-points, bands at 286 k-points, spin-polarised): 27 s on 16 vCPUs (AMD EPYC).", "Together these used 1.7 vCPU-hours."]}}